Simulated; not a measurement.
{"material": "amorphous Si₈₉N₁₁ at 2.247 g/cm³", "nominal_atomic_percent": {"N": 11.0, "Si": 89.0}, "how_its_cells_were_made": "Learned potentials (NEPs) cooled 6 melts of about 100 atoms (starting temperature 2500 to 3100 K) at 4.4 to 21 K/ps, at the stated density. Of several coolings of each, the amorphous one of lowest energy was annealed by the learned potential PET-MAD. The amorphous ones were 4 from NEP89 and 2 from the NEP fitted to PBEsol. VASP, in r²SCAN+rVV10 without spin, then relaxed each glass's atoms at 0 K. Springs hindered gas molecules from forming while it was hot. The density is an input. So fast a quench leaves far more dangling bonds than a real film has, and the composition may really crystallise or unmix.", "cell": "Number 1 of 6. One cell's values scatter about the glass's.", "atoms_in_the_cell": {"N": 12, "Si": 92}, "structure": {"method": "A learned potential's quench, last relaxed in r²SCAN+rVV10 by our DFT code.", "cubic_cell_side_angstrom": 12.67, "positions_angstrom": {"N": [[2.84, 0.14, 6.77], [1.92, 2.96, 10.32], [3.93, 2.14, 8.44], [5.67, 1.04, 0.13], [3.84, 3.23, 12.24], [1.17, 6.92, 1.35], [11.83, 3.38, 3.99], [2.13, 5.62, 11.55], [9.48, 1.82, 3.95], [4.09, 4.66, 9.75], [3.7, 0.73, 10.81], [5.86, 2.72, 10.53]], "Si": [[4.98, 10.24, 9.47], [0.75, 9.9, 2.99], [6.82, 3.77, 7.66], [6.32, 0.15, 6.76], [4.78, 1.9, 11.61], [11.1, 0.82, 1.75], [10.0, 10.31, 10.11], [9.89, 1.2, 8.38], [7.47, 7.47, 9.17], [1.43, 0.3, 7.88], [7.53, 10.98, 0.92], [3.57, 6.86, 3.58], [3.31, 9.56, 7.85], [5.1, 8.29, 6.36], [4.17, 1.29, 6.91], [7.19, 8.78, 7.22], [4.52, 10.8, 4.18], [12.3, 3.33, 5.71], [10.44, 10.33, 6.73], [9.2, 11.57, 8.37], [2.42, 6.12, 5.53], [7.41, 7.88, 2.8], [0.93, 6.73, 10.68], [4.42, 6.14, 6.75], [10.9, 5.73, 0.29], [0.99, 10.69, 8.41], [5.25, 8.48, 4.0], [11.84, 5.06, 10.85], [9.65, 7.71, 12.4], [2.02, 7.4, 8.63], [7.0, 3.9, 11.23], [3.99, 11.66, 11.14], [12.29, 10.9, 10.29], [5.41, 7.95, 10.14], [4.14, 1.76, 2.94], [2.53, 6.43, 0.36], [11.46, 12.04, 5.4], [10.58, 2.76, 2.98], [1.79, 11.41, 1.52], [2.7, 1.55, 9.56], [11.21, 9.06, 2.74], [9.81, 6.31, 5.27], [9.99, 0.14, 3.67], [3.61, 8.49, 0.48], [4.02, 5.32, 1.78], [8.2, 11.34, 3.25], [11.9, 1.18, 6.91], [10.33, 5.7, 9.12], [0.52, 3.94, 2.98], [8.11, 2.52, 4.75], [0.99, 2.74, 1.0], [7.95, 5.13, 9.24], [0.52, 7.05, 6.66], [6.88, 10.96, 8.12], [5.67, 7.65, 12.44], [12.51, 6.0, 2.02], [6.06, 5.37, 0.5], [9.06, 9.27, 3.72], [11.05, 9.45, 0.45], [8.61, 2.7, 12.54], [7.99, 1.82, 7.02], [5.76, 4.54, 5.69], [3.26, 3.19, 1.24], [7.67, 5.54, 2.28], [9.12, 8.55, 5.9], [0.41, 2.9, 11.22], [9.5, 4.26, 1.45], [6.43, 1.51, 3.34], [7.02, 1.52, 1.09], [12.58, 9.34, 6.81], [2.93, 11.23, 6.0], [0.35, 9.13, 11.72], [1.87, 3.93, 4.99], [0.51, 0.48, 0.82], [0.79, 10.71, 5.14], [2.38, 10.25, 12.24], [4.06, 6.26, 9.04], [2.98, 4.19, 11.0], [7.56, 8.64, 0.63], [6.41, 12.12, 4.51], [5.05, 3.33, 9.08], [5.34, 11.99, 0.46], [3.85, 12.12, 2.37], [10.12, 0.81, 12.29], [7.81, 4.86, 4.52], [11.36, 5.41, 6.88], [9.52, 11.19, 12.28], [11.64, 7.06, 3.92], [9.59, 7.93, 10.04], [3.99, 2.84, 5.09], [12.27, 0.58, 11.3], [2.09, 8.09, 2.32]]}}, "density": {"method": "It's an input.", "g_per_cm3": 2.25}, "pressure": {"method": "The static pressure at that density, in r²SCAN+rVV10 by our DFT code.", "known_error": "It was within 1.5 GPa of VASP's in 19 films. It depends on the quench, and isn't a prediction of a deposited film's stress.", "gpa": -2.8}, "thermal_conductivity": {"method": "Calculated by the harmonic theory of Allen and Feldman, in r²SCAN+rVV10 without spin, by our plane-wave PAW DFT code. That relaxed the cell's atoms again at its volume, to 0.003 eV/Å, and found its force constants by perturbation theory, at 500 eV and the k-point (¼, ¼, ¼). They were interpolated to 4×4×4 wavevectors. The long-ranged forces of the Born charges are left out in this cell, where the filled and empty levels at that k-point, which may be a defect's, lie within 0.5 eV, and the levels there are smeared by 0.05 eV. A mode's diffusivity sums its couplings to the others by the heat flux, and we gave that sum's delta function a Gaussian's standard deviation of 1.1 meV, which is four spacings of the lower half of the modes. The modes have Bose–Einstein statistics, and the structure is frozen at every temperature. Anharmonicity, the long free paths of sound waves, any electrons' heat and a film's interfaces are left out.", "known_error": "It failed its check, and can read far too low. For 17 films of silicon nitride, silicon and carbon at room temperature, it gave a median 0.7 of the measured value, and 0.4 to 1.0 for eight in ten. It told them apart no better than one constant does. Hydrogenated silicon came out at a third of the measured value, and a bulk diamond-like carbon at under a tenth. Three carbon films read 0.8 to 1.5 at room temperature, and 0.4 to 0.9 at 100 K.", "cautions": ["Some of these results are doubtful; see the notes after them."], "at_300_k_w_per_m_k": 0.734, "along_x_y_and_z_at_300_k_w_per_m_k": [0.775, 0.741, 0.687], "by_temperature_w_per_m_k": {"100 K": 0.434, "150 K": 0.577, "200 K": 0.657, "250 K": 0.705, "300 K": 0.734, "400 K": 0.767, "500 K": 0.783, "600 K": 0.792}, "notes_on_the_results": {"cautions": ["In this cell, halving or doubling the Gaussian changes the value at 100 K by 16%."]}}, "run_times": ["r²SCAN+rVV10 relaxation, perturbation theory and Allen–Feldman sums in our DFT code (104 atoms): 1,660 s on 16 vCPUs (AMD EPYC)."]}